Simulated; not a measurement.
{"formula": "Ga4SnO7", "space_group": "Pmn2_1", "property": "point defect", "of": {"defect": "interstitial H"}, "method": {"name": "DD-RSH-CAM supercell at one k-point, with the atoms held where r²SCAN left them after a search in PBEsol, and corrected for its size", "program": "VASP 6.6.1, with our DFT code for the band gap and the permittivities, and pydefect 0.10.1 for the correction", "known_error": "Hydrogen's levels were 0.13 eV from measured ones on average in eight semiconductors, though in wide gaps it came out deep where a shallow state is also seen."}, "notes": ["Charges from +1 to −1 were calculated, in a supercell of 96 atoms whose images lie 10.7 Å apart. There, at one mean-value k-point, away from Γ, VASP relaxed twelve defect structures with PBEsol, and then, with r²SCAN, the best at each charge that the defect held. A relaxation stops, often at its first step in the second functional, once it is predicted to gain under 4 meV more in the first or 8 meV in the second, and that gain is counted. One that runs out of steps may have up to 50 meV left. The size correction (after Kumagai and Oba) uses a static permittivity of 6.7 to 10.3 by axis.", "VASP then ran DD-RSH-CAM on four of the defect's structures and on the perfect cell, with the atoms held. Those are the states that were stable in r²SCAN or might become so, and the hybrid hasn't tested any other charge. The valence-band top is the perfect cell's highest level, moved by r²SCAN's step from its k-point to the true top, and the gap of 5.2 eV is DD-RSH-CAM's by our DFT code. These values leave out spin–orbit coupling, which hardly changes the ground state's gap. DD-RSH-CAM's share of exact exchange falls from 100% at short range to 28% at long range, which is the inverse of the crystal's electronic permittivity, and is half way between at 0.4 Å.", "Only its likeliest places were calculated, so a lower one may have been missed. Only the nearest neighbours are listed, so longer bonds may be left out.", "In our tests on nine oxides of Zn, Cd or main-group metals, DD-RSH-CAM's gap was always wider than the measured one, by 0.7 eV on average. So this gap may be too wide, and levels may lie nearer one edge or both than is given.", "The remaining notes are on the crystal's structure and ground state.", "The gap in r²SCAN is typically 20 to 30% too narrow, by our tests."], "structure": {"cell": {"a": 12.953, "b": 5.329, "c": 5.065}, "sites": [["Ga", "4b", 0.1195, 0.1704, 0], ["Ga", "4b", 0.2441, 0.681, 0.0185], ["Sn", "2a", 0, 0.6689, 0.3467], ["O", "2a", 0, 0.329, 0.1061], ["O", "4b", 0.1188, 0.8344, 0.0965], ["O", "4b", 0.1425, 0.1784, 0.651], ["O", "4b", 0.2253, 0.3591, 0.1608]], "relaxed_in": "r²SCAN", "starting_structure": "a calculated one from the Alexandria database"}, "values": {"host_band_gap_eV": 5.17, "stable_charges": [1, -1], "transition_levels": [{"charges": "+1/-1", "above_valence_band_eV": 4.13, "below_conduction_band_eV": 1.04}]}, "ground_state": {"method": "r²SCAN", "program": "our DFT code", "energy_above_hull_meV_per_atom": 95, "magnetic_order": "none"}, "notes_on_the_results": {"notes": ["As the Fermi level rises through the gap, the defect's charge goes from +1 to −1. (+1/−1) lies 4.13 eV above the valence-band top and 1.04 eV below the conduction-band bottom. It takes more than one electron at once (negative U), and there the charge 0 lies 0.66 eV higher.", "Counting from the valence-band top, the study from r²SCAN's energies, in HSE06's gap of 3.9 eV, has (+1/−1) at 3.05 eV. That puts (+1/−1) 0.85 eV below HSE06's conduction-band bottom.", "At a charge of +1, it has 1 O at 0.95 Å. At a charge of −1, it has 1 Ga at 1.68 Å and 1 Sn at 2.18 Å, and one O atom has moved 1.1 Å away from it."]}, "run_times": {"this_property": ["Our DFT code, r²SCAN DFPT permittivity and Born charges with their ground state (24 atoms, 36 k-points, further k-points of its own for the field's response): 29 s on 16 vCPUs (AMD EPYC).", "Our DFT code, RPA@r²SCAN dielectric matrix at one q-point with its ground state (24 atoms, 4 k-points, 1,458 empty bands, 150 eV screening cutoff): 2.7 min on 16 vCPUs (AMD EPYC).", "Our DFT code, DD-RSH-CAM single point (24 atoms, 18 k-points): 94 s on 16 vCPUs (Intel Xeon).", "Our DFT code, DD-RSH-CAM's screened stand-in single point with band energies (24 atoms, 18 k-points, bands at 1 k-point): 2.1 min on 16 vCPUs (AMD EPYC).", "Our DFT code, r²SCAN single point (24 atoms, 36 k-points): 19 s on 4 vCPUs (AMD EPYC).", "Our DFT code, HSE06 single point with band energies (24 atoms, 18 k-points, bands at 1 k-point): 94 s on 16 vCPUs (AMD EPYC).", "Our DFT code, r²SCAN single point with band energies (24 atoms, 64 k-points, bands at 4 k-points): 26 s on 4 vCPUs (AMD EPYC).", "Our DFT code, r²SCAN DFPT Γ-point phonons, permittivity and Born charges with their ground state (24 atoms, 36 k-points, further k-points of its own for the field's response): 2.2 min on 16 vCPUs (AMD EPYC).", "pydefect, finite-size charge corrections, 19 runs: 2 to 6 s each on 4 vCPUs, summing to 50 s.", "Its runs, timed or not, include those on the perfect crystal, and the semilocal search for the defect's structures."]}}